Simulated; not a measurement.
{"formula": "NiPt3", "space_group": "Pmmn", "property": "Bader charges", "method": {"name": "r²SCAN, with Bader's analysis of the density", "program": "our DFT code", "known_error": "In our tests on over 100 crystals, our DFT code's and VASP's mean charges of an element differed by 0.01 e in the median, and by about 0.3 e at most, in perchlorates, where our DFT code's match a calculation with all the electrons."}, "notes": ["A Bader charge is not an oxidation state: in a salt it's usually smaller, and in an alloy it also counts how the atoms share the space.", "Our own script averages the atoms' charges, and gives any maximum of the density on a bond between two like atoms of a non-metal or metalloid to those atoms.", "Electrons between the atoms, as in an electride, count as an atom's unless the density has a maximum there.", "The values leave out spin–orbit coupling.", "The remaining notes are on the crystal's structure and ground state.", "r²SCAN can give a metal moments that are too large, or that the real one lacks, and can choose the wrong order."], "structure": {"origin_choice": 2, "cell": {"a": 4.582, "b": 5.382, "c": 4.675}, "sites": [["Ni", "2a", 0.25, 0.25, 0.1643], ["Pt", "2b", 0.25, 0.75, 0.1609], ["Pt", "4e", 0.25, 0.0043, 0.6646]], "relaxed_in": "r²SCAN", "starting_structure": "a calculated one from the Alexandria database"}, "values": {"mean_charges_e": {"Ni": 0.53, "Pt": -0.18}, "mean_basin_volumes_Å3": {"Ni": 10.0, "Pt": 15.9}}, "ground_state": {"method": "r²SCAN", "program": "our DFT code", "energy_above_hull_meV_per_atom": 93, "magnetic_order": "ferromagnetic"}, "notes_on_the_results": {"notes": ["The remaining notes are on the crystal's structure and ground state.", "Another structure of this formula, one built by analogy with a form of CoPt₃, in space group R-3m, lies 89 meV per atom below the crystal."]}, "run_times": {"this_property": ["Our DFT code, r²SCAN single point with Bader charges (8 atoms, 784 k-points, spin-polarised): 51 s on 16 vCPUs (AMD EPYC)."]}}